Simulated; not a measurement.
{"title": "Infrared bands before and after a step. SiH₂Cl₂(g) → SiH₂Cl* + Cl*, at an adatom and the nearest rest atom (bare Si and bare Si) on Si(111)-2×2 with adatoms", "sort": "dissociative adsorption", "process": "epitaxy on Si from the vapour, or its doping, pretreatment or contamination", "equation": "SiH₂Cl₂(g) → SiH₂Cl* + Cl*", "surface": "Si(111)-2×2 with adatoms: one adatom over a second-layer atom (the T4 site) and one rest atom in each 2×2 unit, as a model of the clean face's larger reconstruction. It is clean. The site is an adatom and the nearest rest atom (Si and Si), which are bare. In the equation, * marks a group on the surface.", "molecules": ["dichlorosilane"], "series": [{"series": "dissociative adsorption, as the reaction changes (crystal: Si; face: (111)-2×2 with adatoms; cover of the other sites: none; at an adatom and the nearest rest atom (bare Si and bare Si))", "what_changes": "the reaction", "here": "SiH₂Cl₂(g) → SiH₂Cl* + Cl*"}, {"series": "dissociative adsorption, as the crystal changes (reaction: SiH₂Cl₂(g) → SiH₂Cl* + Cl*; face: (111)-2×2 with adatoms; cover of the other sites: none; site: an adatom and the nearest rest atom)", "what_changes": "the crystal", "here": "Si, at an adatom and the nearest rest atom (bare Si and bare Si)"}], "method": {"structures": "The slab has 8 atomic layers, and was built at the bulk's r²SCAN+rVV10 lattice constants. Its lowest two layers are held, as is the underside's ending of H. The top's reconstruction and cover were chosen, and weren't tested against others. A learned potential (or in a few steps a rule) proposed the step's product, and r²SCAN+rVV10 in our DFT code relaxed it and the surface before the step. Lower forms may exist. The periodic cell is 13.31 by 13.31 Å at 60°, with about 10 Å of vacuum along z. For this record each method relaxed all but the 36 held atoms again, in that same cell, by our quasi-Newton optimiser on VASP's forces, to 0.015 eV/Å unless a doubt says otherwise.", "dft": "Plane-wave PAW DFT in VASP 6.6.1, with a cutoff of 520 eV, a 2×2 mesh of k-points shifted from Γ by 0.5 and 0.5 of a step, Gaussian smearing of 0.02 eV, a dipole correction, and no spin unless a note says so. A value is r²SCAN+rVV10's unless it names another method.", "vibrations": "Each method's force constants are from central differences of its forces, at ±0.03 Å, or ±0.015 Å for an H on C, N, O, F or another H. Only the atoms whose positions are listed move: the added and the reacting groups, some other groups whose bond to H the step stretches, shortens or turns, and some of the atoms that hold them. The others are held in place, and atoms that a translation of the slab relates share their constants.", "bands": "A band gathers nearby modes with one assignment, and gives their summed intensity and their mean wavenumber, weighted by the intensities of r²SCAN+rVV10's modes. Another method's modes, and those with every moving H replaced by D, are matched by overlap, and left out where that is poor. Modes under 300 cm⁻¹ aren't given, nor the slab's own, nor most that are dark because like groups move out of phase. A band's coupling is the kinetic energy that the held neighbours would have as free masses, as a share of its own. It's stated from 4%, where the band is less sure, and the band is left out from 8%, or from 30% for a ligand's own motion. Some that are given still lie among the slab's own phonons, and would mix with them.", "assignments": "Our code makes the assignments, by each bond's share of the potential energy and the bends' kinetic energies. Shares are rough for bends, and for bonds in a ring or a bridge, so a name with a share under half is unsure too. “On” lists a group's bonded neighbours, and a dash says nothing of a bond's order. Symmetric and antisymmetric compare a bridge's bonds to like atoms, and otherwise the like bonds of the atom that is named first. A force constant is the Cartesian one between the bond's two atoms, along the bond, and not a valence one.", "intensities": "An intensity is the usual double-harmonic one, per mole of cells, for only the named directions of the field. The normal one is from the slope of the whole cell's dipole, so it includes the slab's screening, and is that for a field in the vacuum. That slope is found from the forces in fields of ±0.1 V/Å. The in-plane one sums both directions, from PBEsol's Born charges by perturbation theory, with no dipole correction. These are rough on so few k-points, and what their sum misses zero by is taken off the slab's own heavy atoms. ", "anharmonicity": "“With anharmonicity” is an estimate for stretches of H, which takes each bond as a Morse oscillator whose exponent is from DFT's forces at ±0.06 Å, with one exponent for all of a carbon's H. It's rough for hydrogen-bonded groups."}, "known_errors": ["Against 31 measured bands of groups on semiconductors, r²SCAN+rVV10's wavenumbers (with anharmonicity for stretches of H, and otherwise harmonic) are a median 0.6% off, or 12 cm⁻¹, with 12 too high. 30 are within 6%, and the worst is 7% off. Of 23 differences of 20 cm⁻¹ or more between like bands, 23 have the right sign, and their median error is 30%. That passed our marks, which were a median of 2.5%, nine in ten within 6%, four signs in five, and differences to 50%.", "Intensities weren't checked on surfaces. In 21 measured bands of 8 small gases, r²SCAN+rVV10's are a median 18% off, and lie between 0.7 and 1.6 times the measured ones, which are themselves unsure by 10 to 20%.", "On 10 structures, letting one more shell of atoms move moved the bands above 1200 cm⁻¹ by a median of under 0.1% (at most 0.9%), and moved or split the lower ones by a median 0.7% (at most 7.4%). The former's intensities of over 10 km/mol changed by a median of under 1% (at most 87%).", "On 10 structures, a cutoff of 800 eV with finer grids (or on a metal a finer k-mesh and semicore shells) moved the bands above 1200 cm⁻¹ by a median 0.4% (at most 0.9%), and moved or split the lower ones by a median 0.2% (at most 2.1%). The former's intensities of over 10 km/mol changed by a median 3% (at most 25%).", "Wavenumbers are unscaled, and are for this one structure at rest, with its periodic images moving in phase. Overtones, Fermi resonances, line widths, temperature, other conformers and sites, and coupling to groups that are held are all left out."], "after_the_step": {"moving_atoms": "Si₃H₂Cl₂", "modes_given": "9 of 21", "bands": [{"assignment": "antisymmetric Si–H stretch of SiH₂ on Cl and Si", "at": "Si112", "modes": 1, "harmonic_per_cm": {"r²SCAN+rVV10": 2215, "rev-vdW-DF2": 2143, "PBEsol": 2147}, "with_anharmonicity_per_cm": 2137, "harmonic_with_D_per_cm": 1602, "normal_intensity_km_per_mol": {"r²SCAN+rVV10": 0.0, "rev-vdW-DF2": 0.0, "PBEsol": 0.0}, "in_plane_intensity_km_per_mol": {"PBEsol": 100}, "bond_Å": {"r²SCAN+rVV10": 1.483, "rev-vdW-DF2": 1.496, "PBEsol": 1.498}, "force_constant_eV_per_Å2": 16.8}, {"assignment": "symmetric Si–H stretch of SiH₂ on Cl and Si", "at": "Si112", "modes": 1, "harmonic_per_cm": {"r²SCAN+rVV10": 2200, "rev-vdW-DF2": 2125, "PBEsol": 2130}, "with_anharmonicity_per_cm": 2122, "harmonic_with_D_per_cm": 1573, "normal_intensity_km_per_mol": {"r²SCAN+rVV10": 6.5, "rev-vdW-DF2": 6.6, "PBEsol": 5.3}, "in_plane_intensity_km_per_mol": {"PBEsol": 49}, "bond_Å": {"r²SCAN+rVV10": 1.483, "rev-vdW-DF2": 1.496, "PBEsol": 1.498}, "force_constant_eV_per_Å2": 16.8}, {"assignment": "scissor of SiH₂ on Cl and Si", "at": "Si112", "modes": 1, "harmonic_per_cm": {"r²SCAN+rVV10": 921, "rev-vdW-DF2": 888, "PBEsol": 869}, "harmonic_with_D_per_cm": 666, "normal_intensity_km_per_mol": {"r²SCAN+rVV10": 14, "rev-vdW-DF2": 13, "PBEsol": 11}, "in_plane_intensity_km_per_mol": {"PBEsol": 62}}, {"assignment": "wag of SiH₂ on Cl and Si", "at": "Si112", "modes": 1, "harmonic_per_cm": {"r²SCAN+rVV10": 797, "rev-vdW-DF2": 764, "PBEsol": 749}, "harmonic_with_D_per_cm": 600, "normal_intensity_km_per_mol": {"r²SCAN+rVV10": 56, "rev-vdW-DF2": 49, "PBEsol": 49}, "in_plane_intensity_km_per_mol": {"PBEsol": 35}}, {"assignment": "twist of SiH₂ on Cl and Si", "at": "Si112", "modes": 1, "harmonic_per_cm": {"r²SCAN+rVV10": 686, "rev-vdW-DF2": 656, "PBEsol": 647}, "harmonic_with_D_per_cm": 493, "normal_intensity_km_per_mol": {"r²SCAN+rVV10": 0.0, "rev-vdW-DF2": 0.0, "PBEsol": 0.0}, "in_plane_intensity_km_per_mol": {"PBEsol": 11}}, {"assignment": "Si–Cl stretch of Cl on Si", "at": "Cl113 Cl114", "modes": 2, "harmonic_per_cm": {"r²SCAN+rVV10": 535, "rev-vdW-DF2": 510, "PBEsol": 527}, "range_per_cm": [530, 540], "by_field_per_cm": {"normal": 539, "in_plane": 530}, "harmonic_with_D_per_cm": 528, "normal_intensity_km_per_mol": {"r²SCAN+rVV10": 75, "rev-vdW-DF2": 69, "PBEsol": 69}, "in_plane_intensity_km_per_mol": {"PBEsol": 64}, "bond_Å": {"r²SCAN+rVV10": 2.071, "rev-vdW-DF2": 2.092, "PBEsol": 2.077}, "force_constant_eV_per_Å2": 13.7}, {"assignment": "rock of SiH₂ on Cl and Si", "at": "Si112", "share_percent": 71, "mixed_with": "motion of the slab's own bonds (16%)", "modes": 1, "harmonic_per_cm": {"r²SCAN+rVV10": 485, "rev-vdW-DF2": 465, "PBEsol": 456}, "harmonic_with_D_per_cm": 409, "normal_intensity_km_per_mol": {"r²SCAN+rVV10": 0.0, "rev-vdW-DF2": 0.0, "PBEsol": 0.0}, "in_plane_intensity_km_per_mol": {"PBEsol": 0.5}}, {"assignment": "Si–Si stretch of SiH₂ on Cl and Si", "at": "Si112", "share_percent": 68, "mixed_with": "motion of the slab's own bonds (17%)", "modes": 1, "harmonic_per_cm": {"r²SCAN+rVV10": 446, "rev-vdW-DF2": 431, "PBEsol": 435}, "harmonic_with_D_per_cm": 437, "normal_intensity_km_per_mol": {"r²SCAN+rVV10": 0.3, "rev-vdW-DF2": 0.4, "PBEsol": 0.3}, "in_plane_intensity_km_per_mol": {"PBEsol": 8.7}, "bond_Å": {"r²SCAN+rVV10": 2.346, "rev-vdW-DF2": 2.355, "PBEsol": 2.348}, "force_constant_eV_per_Å2": 8.9}], "agreement": "rev-vdW-DF2's wavenumbers lie a mean 3.9% below r²SCAN+rVV10's, and it agrees on the order of 6 of 6 pairs of bands 20 to 200 cm⁻¹ apart. PBEsol's wavenumbers lie a mean 4.2% below r²SCAN+rVV10's, and it agrees on the order of 6 of 6 pairs of bands 20 to 200 cm⁻¹ apart.", "positions_Å": "Si3 5.55 1.92 16.49; Si110 9.97 1.92 17.79; Si112 5.61 1.92 18.84; Cl113 9.91 1.93 19.86; Cl114 3.67 1.94 19.58; H115 6.27 0.71 19.36; H116 6.29 3.13 19.36"}, "difference_spectrum": {"about": "r²SCAN+rVV10's harmonic spectrum of the moving groups alone, after the step less before, for a field along the normal, with Gaussian lines 20 cm⁻¹ wide at half height. These are its largest peaks above 990 cm⁻¹ that come from the bands given, each as the km/mol of one line of the same height. A band that only shifts makes a loss beside a gain, though one of the two can be too low or too weak to be listed. Gases aren't included. Nor are any groups that were held, whose intensities can change by as much or more, as an adsorbate screens or turns them.", "peaks": [{"per_cm": 2200, "gain": 6.5, "mostly": "symmetric Si–H stretch of SiH₂ on Cl and Si"}]}, "notes": ["No bands were calculated before the step, where the reacting site has only bare atoms."], "run_times": ["r²SCAN+rVV10 relaxation in VASP, after a rough warm-up in PBEsol (116 atoms): 1,065 s on 32 vCPUs (Intel Xeon).", "r²SCAN+rVV10 force constants and dipole derivatives by finite differences in VASP, after a rough warm-up in PBEsol, 2 runs (116 atoms): 8,923 to 9,502 s each on 32 vCPUs (AMD EPYC).", "r²SCAN+rVV10 forces in two fields along the normal in VASP, after a rough warm-up in PBEsol (116 atoms): 1,094 s on 32 vCPUs (AMD EPYC).", "rev-vdW-DF2 relaxation in VASP, after a rough warm-up in PBEsol (116 atoms): 1,468 s on 16 vCPUs (AMD EPYC).", "rev-vdW-DF2 force constants and dipole derivatives by finite differences in VASP, after a rough warm-up in PBEsol (116 atoms): 12,448 s on 16 vCPUs (AMD EPYC).", "rev-vdW-DF2 forces in two fields along the normal in VASP, after a rough warm-up in PBEsol (116 atoms): 2,228 s on 16 vCPUs (AMD EPYC).", "PBEsol relaxation in VASP, after a rough warm-up in PBEsol (116 atoms): 1,117 s on 16 vCPUs (AMD EPYC).", "PBEsol force constants and dipole derivatives by finite differences in VASP, after a rough warm-up in PBEsol (116 atoms): 8,863 s on 16 vCPUs (AMD EPYC).", "PBEsol Born charges by perturbation theory in VASP, after a rough warm-up in PBEsol (116 atoms): 2,841 s on 16 vCPUs (AMD EPYC).", "PBEsol forces in two fields along the normal in VASP, after a rough warm-up in PBEsol (116 atoms): 720 s on 16 vCPUs (Intel Xeon)."]}